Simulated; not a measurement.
{"formula": "V3Pt", "space_group": "Pm-3n", "property": "core-level shift in X-ray photoemission", "of": {"line": "Pt 4f", "reference": "platinum, in space group 225"}, "method": {"name": "r²SCAN without spin–orbit coupling, with a core electron lifted to the Fermi level on one atom in a supercell of 32 atoms, and the valence electrons relaxed (ΔSCF). Our own script subtracts the reference crystal's result", "program": "VASP 6.6.1", "known_error": "Our only tests on magnets were ten lines of Fe, Co, Ni, NiO, Co₃Sn₂S₂, CuBi₂O₄ and VN (to which r²SCAN gives moments), of which divalent Cu's lay 1.5 eV below the measured one, and the others from 0.7 below to 0.4 above, while in ionic oxides without moments most lines were about 1 eV too high."}, "notes": ["A positive shift is a higher binding energy than the reference's. The initial-state part is from the level's depth in the ground state, and the screening part is positive where the hole is screened less well than in the reference. Satellites, vibrations and surfaces are left out.", "The level's depth is from the crystal's own cell, and the screening part from two runs of the supercell with the same settings, with the hole and without. There the hole's atom is a species of its own, and the others may have softer PAW files.", "The reference was calculated at its measured structure.", "The remaining notes are on the crystal's structure and ground state.", "r²SCAN can give a metal moments that are too large, or that the real one lacks, and can choose the wrong order."], "structure": {"cell": {"a": 4.794}, "sites": [["V", "6c", 0.25, 0, 0.5], ["Pt", "2a", 0, 0, 0]], "relaxed_in": "r²SCAN", "starting_structure": "a measured one from the Crystallography Open Database"}, "values": {"binding_energy_from_the_fermi_level_eV": 72.6, "binding_energy_shift_eV": 1.53, "initial_state_part_eV": 1.11, "screening_part_eV": 0.42, "counted_from": "the Fermi level", "reference_counted_from": "the Fermi level"}, "ground_state": {"method": "r²SCAN", "program": "our DFT code", "energy_above_hull_meV_per_atom": 0, "magnetic_order": "antiferromagnetic"}, "notes_on_the_results": {"notes": ["The spins were started in the crystal's antiferromagnetic order. The reference, platinum, is calculated with no moments allowed, so any shift includes what the moments themselves do."]}, "run_times": {"this_property": ["VASP, r²SCAN ground state with its core levels, 2 runs: 17 s (1 atom, 24×24×24 k-mesh) and 14 min (8 atoms, 864 k-points, spin-polarised) on 16 vCPUs (AMD EPYC).", "VASP, r²SCAN ΔSCF core-level binding energy from a ground state and a core-hole run, 2 runs (4×4×4 k-mesh): 4.8 min (27 atoms) and 24 min (32 atoms, spin-polarised) on 16 vCPUs.", "Together these used 11 vCPU-hours.", "Its runs, timed or not, include those on its reference."]}}